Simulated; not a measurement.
{"material": "amorphous Hf₅₈Lu₃₄Al₈ oxide", "family": "amorphous high-κ oxides", "design": {"base": "Hf", "second": "Al", "second_percent": 8, "third": "Lu", "third_percent": 34, "fourth": null, "fourth_percent": 0, "nitrogen": 0}, "nominal_atomic_percent": {"Al": 2.87, "Hf": 20.79, "Lu": 12.19, "O": 64.16}, "method": "One cell of this glass, which learned potentials quenched from the melt and DFT then relaxed. One cell's values scatter about the glass's. Springs kept the hot anions from pairing. So fast a quench leaves more disorder than a real glass has, and the composition may really crystallise or unmix. VASP then calculated the cells in r²SCAN+rVV10 at one k-point, without spin. A cell counts as relaxed if no force is over 0.15 eV/Å. A learned potential proposes how the ions follow a strain or a field, and directions in which it slides are pinned. That can leave one cell's modulus a fifth too high. The moduli are Voigt's averages, an upper bound. Neighbours are counted within 1.32 times the cation's usual distance to its three nearest anions, and their means are over the cations. The mean bond length averages each kind of bond's median. The formation energy is from the elements' crystals and molecules, whose runs had their own cutoff and k-meshes, with no correction. The electrons' responses are plain r²SCAN's. The spectrum is of independent electrons on a finer mesh, with the empty bands raised by HSE06's shift. Tauc's line is fitted where α is 30,000 to 200,000 per cm, and no gap is given where it ends well below the cells' lowest transitions. The index is at 633 nm, from ε∞ in a finite field, with that spectrum's dispersion.", "check_against_measurements": {"summary": "Against measurements on dense films and bulk glasses of oxides and oxynitrides, this method's mean error, and its root-mean-square error in a change, were: density 1% low and 5% (45 cases); Young's modulus 18% low and 21% (29 cases); index 1% high and 3% (34 cases); dielectric constant κ 3% low and 37% (76 cases); Tauc gap 13% low and 23% (31 cases, and 1 with no value). Over amorphous materials of all sorts, they were 1% high and 2% for 50 bond lengths, and 1% high and 13% for 53 coordination numbers. No formation energy or thermal conductivity was compared.", "properties": {"density": {"bar": "met", "least_change_taken_as_resolved": "12%"}, "Young's modulus": {"bar": "missed, with an error in a change of 21% (23% among films), against a bar of 11% and 64% for predicting no change", "least_change_taken_as_resolved": "26%"}, "refractive index": {"bar": "missed, with an error in a change of 4.1% among films, against a bar of 3.5% and 19% for predicting no change", "least_change_taken_as_resolved": "7%"}, "dielectric constant κ": {"bar": "missed, with an error in a change of 37% (45% among films), against a bar of 15% and 90% for predicting no change", "least_change_taken_as_resolved": "57%"}, "Tauc gap": {"bar": "missed, with an error in a change of 23%, against a bar of 9% and 39% for predicting no change", "least_change_taken_as_resolved": "26%"}, "mean bond length": {"bar": "missed, with an error in a change of 2.7% among films, against a bar of 2% and 22% for predicting no change", "least_change_taken_as_resolved": "4%"}, "mean coordination number": {"bar": "missed, with an error in a change of 13% (15% among films), against a bar of 10% and 69% for predicting no change", "least_change_taken_as_resolved": "17%"}}}, "atoms_in_the_cell": {"Al": 2, "Hf": 21, "Lu": 12, "O": 63}, "density_g_per_cm3": 8.841, "youngs_modulus_gpa": 115.172, "mean_coordination": 6.029, "mean_bond_length_angstrom": 2.128, "formation_energy_ev_per_atom": -3.683, "static_dielectric_constant": 16.161, "refractive_index": 2.004, "tauc_gap_ev": 5.589, "bulk_modulus_gpa": 94.558, "shear_modulus_gpa": 44.399, "electronic_dielectric_constant": 3.906, "hse06_gap_between_levels_at_gamma_ev": 5.305, "failures": [], "structure_from_the_learned_potential": {"cubic_cell_side_angstrom": 10.978, "positions_angstrom": {"Al": [[6.773, 8.368, 10.239], [2.314, 8.744, 3.35]], "Hf": [[5.007, 2.097, 7.605], [5.442, 7.021, 6.834], [1.441, 0.534, 4.984], [7.819, 2.378, 2.469], [3.071, 6.035, 3.664], [7.326, 10.065, 2.834], [1.073, 3.267, 3.231], [10.585, 10.608, 2.407], [4.59, 10.507, 10.037], [4.532, 1.234, 1.655], [0.063, 6.655, 5.369], [3.992, 7.064, 9.602], [3.528, 4.256, 0.935], [1.79, 2.24, 9.182], [8.594, 2.711, 8.808], [4.374, 2.986, 4.252], [5.453, 7.081, 1.647], [3.282, 4.855, 6.78], [0.896, 6.87, 8.467], [7.621, 7.604, 4.77], [7.826, 0.362, 10.806]], "Lu": [[9.169, 8.095, 0.772], [10.766, 3.832, 6.584], [9.183, 1.215, 5.295], [0.471, 5.218, 0.339], [7.085, 9.948, 7.192], [4.83, 10.432, 4.909], [2.573, 9.132, 7.111], [8.553, 6.485, 8.487], [1.527, 9.753, 10.865], [9.419, 5.062, 2.929], [10.6, 10.5, 8.285], [6.745, 4.386, 0.041]], "O": [[8.494, 8.255, 9.648], [2.087, 3.534, 10.672], [2.749, 4.179, 4.631], [5.866, 0.618, 0.32], [1.365, 9.556, 2.17], [2.95, 3.041, 7.7], [10.183, 6.406, 1.473], [7.078, 6.797, 0.398], [9.371, 6.83, 4.299], [10.668, 10.695, 4.499], [9.155, 9.183, 2.842], [2.698, 9.741, 4.777], [3.872, 1.008, 8.914], [3.28, 9.144, 9.335], [7.657, 0.784, 3.918], [6.516, 10.091, 9.338], [0.889, 1.27, 2.876], [7.624, 4.374, 1.966], [0.549, 2.317, 5.262], [4.986, 8.399, 0.099], [8.924, 2.755, 6.858], [2.001, 5.075, 2.128], [4.714, 5.44, 8.059], [3.306, 0.053, 0.557], [3.51, 1.295, 4.758], [4.979, 3.012, 0.504], [10.427, 9.833, 0.492], [7.5, 7.834, 6.851], [3.17, 2.735, 2.425], [10.767, 3.736, 1.815], [8.986, 10.696, 6.85], [5.665, 0.586, 6.548], [0.726, 8.047, 6.653], [9.091, 0.772, 9.333], [6.89, 9.522, 4.879], [3.714, 7.809, 2.732], [0.64, 8.774, 9.086], [4.687, 5.698, 0.044], [4.657, 5.305, 2.59], [1.324, 0.004, 6.926], [0.015, 2.963, 8.601], [7.405, 9.488, 0.754], [8.704, 0.587, 1.708], [5.81, 2.382, 3.009], [5.264, 10.669, 2.809], [2.962, 7.117, 7.832], [10.451, 6.07, 9.58], [7.877, 2.428, 0.148], [6.424, 6.199, 5.275], [1.056, 0.492, 9.72], [4.769, 8.925, 6.573], [5.921, 7.469, 8.857], [9.083, 2.98, 3.816], [0.135, 4.802, 4.445], [2.078, 6.462, 10.224], [6.723, 7.904, 2.926], [8.055, 4.595, 9.328], [1.334, 5.35, 6.929], [1.499, 7.309, 4.01], [4.94, 3.504, 6.081], [9.882, 5.933, 6.91], [3.88, 6.358, 5.501], [6.63, 2.314, 8.633]]}}, "structure_relaxed_by_dft": {"cubic_cell_side_angstrom": 10.908, "positions_angstrom": {"Al": [[6.716, 8.358, 10.171], [2.359, 8.698, 3.296]], "Hf": [[4.981, 2.153, 7.599], [5.402, 6.98, 6.755], [1.456, 0.524, 4.941], [7.77, 2.342, 2.421], [3.04, 5.988, 3.614], [7.264, 9.952, 2.786], [1.052, 3.222, 3.213], [10.497, 10.482, 2.392], [4.552, 10.476, 10.017], [4.496, 1.203, 1.703], [0.11, 6.635, 5.331], [3.963, 6.986, 9.524], [3.483, 4.196, 0.914], [1.759, 2.211, 9.109], [8.589, 2.702, 8.766], [4.375, 3.052, 4.212], [5.449, 6.967, 1.603], [3.246, 4.847, 6.722], [0.807, 6.799, 8.385], [7.563, 7.545, 4.711], [7.828, 0.296, 10.737]], "Lu": [[9.195, 7.944, 0.608], [10.645, 3.816, 6.505], [9.1, 1.173, 5.241], [0.429, 5.156, 0.344], [7.058, 9.827, 7.226], [4.849, 10.436, 4.93], [2.551, 9.101, 7.121], [8.425, 6.519, 8.482], [1.529, 9.699, 10.784], [9.311, 5.018, 2.946], [10.489, 10.35, 8.223], [6.685, 4.259, 10.849]], "O": [[8.417, 8.455, 9.408], [2.032, 3.445, 10.627], [2.708, 4.173, 4.619], [5.882, 0.578, 0.422], [1.352, 9.444, 2.119], [2.917, 3.06, 7.661], [10.184, 6.373, 1.589], [7.118, 6.771, 0.276], [9.304, 6.729, 4.364], [10.603, 10.596, 4.47], [9.102, 9.049, 2.82], [2.717, 9.698, 4.722], [3.818, 1.035, 8.884], [3.299, 9.078, 9.294], [7.561, 0.756, 3.867], [6.431, 10.096, 9.316], [0.897, 1.218, 2.862], [7.521, 4.341, 1.916], [0.539, 2.299, 5.22], [4.972, 8.322, 0.11], [8.82, 2.723, 6.803], [1.956, 5.032, 2.098], [4.701, 5.427, 8.014], [3.258, 0.066, 0.588], [3.505, 1.344, 4.741], [4.907, 2.929, 0.48], [10.331, 9.793, 0.419], [7.444, 7.721, 6.774], [3.133, 2.723, 2.433], [10.649, 3.658, 1.8], [8.933, 10.564, 6.753], [5.718, 0.634, 6.604], [0.708, 8.044, 6.6], [8.989, 0.746, 9.195], [6.846, 9.448, 4.845], [3.716, 7.723, 2.645], [0.76, 8.711, 8.985], [4.687, 5.619, 0.034], [4.624, 5.199, 2.592], [1.309, 0.044, 6.894], [10.878, 3.024, 8.575], [7.396, 9.368, 0.735], [8.675, 0.536, 1.718], [5.778, 2.356, 2.985], [5.203, 10.53, 2.81], [2.91, 7.051, 7.77], [10.269, 6.401, 9.747], [7.887, 2.363, 0.149], [6.356, 6.126, 5.179], [0.994, 0.491, 9.64], [4.751, 8.901, 6.558], [5.902, 7.45, 8.783], [8.996, 2.953, 3.811], [0.123, 4.767, 4.415], [2.065, 6.28, 10.101], [6.688, 7.813, 2.871], [8.169, 4.58, 9.323], [1.308, 5.334, 6.82], [1.507, 7.295, 3.982], [4.918, 3.525, 6.056], [9.923, 5.99, 7.051], [3.848, 6.347, 5.446], [6.53, 2.543, 8.695]]}}, "run_times": ["melt and quench on the learned potential PET-MAD-S 1.6 (with VASP's single points, to correct its pressure), 6 runs (98 to 103 atoms): 6,688 to 10,216 s each on 4 vCPUs (AMD EPYC).", "r²SCAN+rVV10 relaxation in VASP, 6 runs (98 to 103 atoms): 1,171 to 6,440 s each on 16 vCPUs (AMD EPYC, Intel Xeon).", "r²SCAN response to a field in VASP, 4 runs (98 to 103 atoms): 3,020 to 4,258 s each on 16 vCPUs (AMD EPYC).", "r²SCAN+rVV10 force constants in VASP, 4 runs (98 to 103 atoms): 1,193 to 2,186 s each on 16 vCPUs (AMD EPYC, Intel Xeon).", "r²SCAN+rVV10 elastic constants in VASP, 6 runs (98 to 103 atoms): 1,827 to 3,793 s each on 16 vCPUs (AMD EPYC).", "HSE06 levels in VASP, 4 runs (98 to 103 atoms): 510 to 1,032 s each on 16 vCPUs (AMD EPYC).", "r²SCAN optical spectrum in VASP, 4 runs (98 to 103 atoms): 1,170 to 2,197 s each on 16 vCPUs (AMD EPYC, Intel Xeon)."]}